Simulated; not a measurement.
{"fragment": "CHC", "formula": "C2H", "face": "NbSi₂(10-12)", "about": "Part of a network of reactions for the thermal atomic layer deposition of NbSi2 on itself. The slab was cut from the crystal at rev-vdW-DF2's lattice (a = 4.810, c = 6.607 Å), and is 7.6 Å thick, with its lowest 52% of atoms held and Si outermost. In rev-vdW-DF2 it had the lowest surface energy, by only 1 to 3%, of 24 endings of 6 low-index faces that aren't polar, each in its smallest cell, at chemical potentials midway between those of the film's equilibria with its two neighbouring solids. In rev-vdW-DF2's tests of this slab with Cl, CO and an adatom, a finer k-mesh than the energies' moved an energy of adsorption by up to 0.006 eV (0.5%), a wider cell (where the site was the same) by 0.01 eV (1.0%), and more held layers by 0.03 eV (2.5%), where the percentages are of those energies' mean size.", "method": "Plane-wave PAW DFT. rev-vdW-DF2 made the structures and vibrations, from starts that learned potentials proposed, and r²SCAN+rVV10, optB88-vdW and RPBE are single points on those structures. optB88-vdW is close kin to rev-vdW-DF2, so their agreement shows little, and RPBE has no dispersion, so it binds large fragments too weakly. A star marks what is adsorbed. Each fragment is alone in its cell on a clean face, where a film that grows is crowded and rough. Energies are electronic, with no zero-point energy unless they say so. The slab is Nb27Si60, with its lowest 45 atoms held, in a cell of 1.53 nm² by 22.5 Å, with a dipole correction. Its k-mesh is 2×2 shifted for structures and 3×3 shifted for energies, which are extrapolated from a Gaussian smearing of 0.2 eV. Each energy had a search for lower electronic states. rev-vdW-DF2's also tested for a magnet, and the other methods have spin only where it found one. Free molecules and solids were relaxed in rev-vdW-DF2 too, in cells and meshes of their own, and each method has one cutoff for them and the slab. Atoms count as bonded within 1.22 times the sum of their covalent radii plus 0.1 Å, and hollows of different stacking aren't told apart. Wavenumbers are with the slab held still, so by the reduced mass the stretch of a bond to one of its atoms is too low, by up to about half where that atom is much the lighter.", "search": "The learned potential PET-MAD relaxed 40 starts, which were made by docking it at random sites. It then tried 16 changes to the lowest. Another learned potential relaxed 96 more starts. DFT relaxed 4 of the proposed structures.", "known_errors": ["Against 9 binding energies of H, O and small molecules on Ru, Rh and Ir, derived from measurements, the mean absolute error was 0.33 eV (29% of the mean size) in rev-vdW-DF2, 0.49 (43%) in r²SCAN+rVV10, 0.33 (29%) in optB88-vdW and 0.29 (25%) in RPBE. In rev-vdW-DF2, all of them were too strong. RPBE's error is mostly that of NH₃ and two alkanes, which it binds too weakly or not at all. In rev-vdW-DF2, 7 differences between them of over 0.2 eV (0.61 on average) were 25% off, and 100% had the right sign. So rev-vdW-DF2 missed our pass mark (0.2 eV and 25%, with differences under 50% off and 85% right in sign). Trends between faces are barely tested. No measured case had a halogen, a precursor or a large ligand, or was on Mo or a compound.", "A random 75 early fragments were searched again, about three times as hard and from another seed. In rev-vdW-DF2 that found a state over 0.1 eV lower (3% of a mean formation energy) in 6 of them, by at most 0.8 eV. The larger ones among them had had about 50 to 65 starts on PET-MAD, where later ones have 112."], "formation_energy_eV": {"reaction": "2 CH4(g) → CHC* + 3.5 H2(g)", "rev-vdW-DF2": 2.11, "r²SCAN+rVV10": 2.38, "optB88-vdW": 2.09, "RPBE": 2.78, "range": "0.69 eV, 29% of their mean size (0.29 eV without RPBE)", "signs": "agree"}, "in_rev-vdW-DF2": {"bonded": "C to 1 Nb and 2 Si; C to 1 Nb and 1 Si", "bonds_to_the_slab_Å": {"C1–Si(s)": [1.87, 1.89], "C1–Nb(s)": [2.33], "C2–Si(s)": [1.87], "C2–Nb(s)": [2.47]}, "own_bonds_Å": {"C1–C2": 1.42, "C2–H3": 1.1}, "bader_charge_e": -2.32, "bader_charges_e": {"C1": -1.54, "C2": -0.83, "H3": 0.05}, "work_function_eV": {"clean": 4.98, "with_it": 4.89}, "d_band_centre_of_the_bonded_atoms_when_clean_eV": 0.59, "largest_move_of_a_slab_atom_Å": 0.45, "wavenumbers_cm-1": "303 420 470 581 643 761 1151 1219 2996", "poses_and_their_eV_above_it_on_the_structures_mesh": [["C to 1 Nb and 2 Si; C to 1 Nb and 1 Si", 0.0], ["C to 2 Nb and 1 Si; C to 1 Nb and 1 Si", 0.25], ["C to 2 Nb and 1 Si; C to 2 Nb", 0.44], ["C to 2 Nb; C to 1 Nb and 1 Si", 0.54]], "structure_Å": "C1 0.00 0.00 0.35; C2 1.23 -0.60 0.70; H3 1.90 -0.11 1.42; Nb(s) 1.24 0.32 -1.59; Si(s) -1.33 -0.87 -0.65; Si(s) -0.31 1.86 0.14; Si(s) 1.95 -1.99 -0.32"}, "run_times": ["a search for a fragment's poses with the learned potential PET-MAD (90 atoms): 358 s on 16 vCPUs (Intel Xeon).", "relaxations with a learned potential, and not DFT (90 atoms): 19 s on one shared H100.", "rev-vdW-DF2 relaxation of a slab, 5 runs (87 to 90 atoms): 33 to 331 s each on 16 vCPUs (AMD EPYC, Intel Xeon).", "rev-vdW-DF2 single point on a slab, with a search for lower electronic states, 3 runs (87 to 90 atoms): 16 to 324 s each on 16 vCPUs (AMD EPYC, Intel Xeon).", "r²SCAN+rVV10 single point on a slab, with a search for lower electronic states, 2 runs (87 to 90 atoms): 126 to 451 s each on 16 vCPUs (AMD EPYC, Intel Xeon).", "optB88-vdW single point on a slab, with a search for lower electronic states, 2 runs (87 to 90 atoms): 36 to 85 s each on 16 vCPUs (AMD EPYC, Intel Xeon).", "RPBE single point on a slab, with a search for lower electronic states, 2 runs (87 to 90 atoms): 31 to 77 s each on 16 vCPUs (AMD EPYC, Intel Xeon).", "rev-vdW-DF2 force constants of an adsorbate by finite differences in the DFT code (90 atoms): 755 s on 16 vCPUs (Intel Xeon)."]}